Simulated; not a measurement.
{"formula": "Th2AsI2", "space_group": "P-3m1", "property": "plasma frequency and Fermi velocity", "method": {"name": "r²SCAN+rVV10", "program": "The DFT code and BoltzTraP2 26.3.1", "known_error": "In our tests on 28 metals, its plasma frequencies missed the measured ones by 13% in the median and were mostly too high, most of all in the magnets Fe and FeSn, at 1.7 and 2.6 times the measured."}, "notes": ["BoltzTraP2 interpolated the bands from 946 irreducible k-points. The sums over the Fermi surface are at 300 K, without spin–orbit coupling. The plasma frequency is Drude's, unscreened. All electrons are taken to have one mean free path λ, which isn't calculated. Correlations that make electrons heavier are left out."], "structure": {"cell": {"a": 4.231, "c": 10.95}, "sites": [["Th", "2d", "1/3", "2/3", 0.1443], ["As", "1a", 0, 0, 0], ["I", "2d", "1/3", "2/3", 0.6564]], "relaxed_in": "r²SCAN+rVV10", "starting_structure": "a calculated one from the Open Quantum Materials Database"}, "values": {"plasma_frequency_eV": 3.06, "rms_fermi_velocity_1e5_m_per_s": 5.33, "resistivity_times_mean_free_path_1e-16_ohm_m2": 30.6, "lowest_plasma_frequency_eV": 0.45, "highest_plasma_frequency_eV": 3.74, "resistivity_times_mean_free_path_along_best_axis_1e-16_ohm_m2": 20.6, "resistivity_times_mean_free_path_along_worst_axis_1e-16_ohm_m2": 973}, "ground_state": {"method": "r²SCAN+rVV10", "program": "dft", "energy_above_hull_meV_per_atom": 0, "magnetic_order": "none"}, "notes_on_the_results": {"notes": ["The plasma frequency is 3.74 eV in the ab plane and 0.45 along c, with a root mean square of 3.06. On their own k-mesh, these sums have 0.43 states per eV and atom at the Fermi level.", "The resistivity times λ is 20.6 × 10⁻¹⁶ Ω m² in the ab plane and 973 along c, with a harmonic mean of 30.6."]}, "run_times": {"this_property": ["r²SCAN+rVV10 single point with band energies, 2 runs (5 atoms, 243 k-points): 8 s (bands at 152 k-points) and 9 s (bands at 68 k-points) on 4 vCPUs (AMD EPYC).", "r²SCAN+rVV10 single point with band energies, 5 runs (5 atoms, 243 k-points): from 5 s (bands at 320 k-points) to 10 s (bands at 946 k-points) on 16 vCPUs, summing to 36 s.", "BoltzTraP2, band interpolation and Boltzmann transport, 4 runs (5 atoms, 4 bands): from 4 s (68 irreducible k-points) to 11 s (946 irreducible k-points) on 4 vCPUs (AMD EPYC), summing to 24 s.", "Together these used 12 vCPU-minutes."]}}